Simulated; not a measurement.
{"formula": "MgCd3Te4", "space_group": "Amm2", "property": "point defect", "of": {"defect": "F on Te's site", "site": ["Te", "2b", 0.5, 0, 0.1212]}, "method": {"name": "r²SCAN+rVV10 supercell at one k-point, searched from several starting structures in PBEsol, corrected for its size, and set against HSE06's band edges", "program": "VASP 6.6.1, with our DFT code for the band edges and the permittivity, and pydefect 0.10.1 for the correction", "known_error": "Twenty donors' levels were 0.15 eV from measured ones on average, but the seven deeper than 0.1 eV were 0.4 off and the worst 1.4; formation energies were 0.5 eV off for Schottky and Frenkel pairs, nearly all in halides, and a like calculation of neutral oxygen vacancies was 0.8 eV off."}, "notes": ["F₂ is taken as no richer than at 1000 K and 1 bar, and all else is at 0 K.", "Only the nearest neighbours are listed, so longer bonds may be left out.", "The remaining notes are on the crystal's structure and ground state.", "The gap in r²SCAN+rVV10 is typically 20 to 30% too narrow, by our tests.", "With spin–orbit coupling a gap in r²SCAN+rVV10 is usually too narrow, so it needn't be nearer the real one than the gap without."], "caution": "Some of these results are doubtful; see the notes after them.", "structure": {"cell": {"a": 4.596, "b": 9.184, "c": 12.992}, "sites": [["Mg", "2a", 0, 0, 0], ["Cd", "2a", 0, 0, 0.498], ["Cd", "4e", 0.5, 0.2488, 0.249], ["Te", "2b", 0.5, 0, 0.1212], ["Te", "2b", 0.5, 0, 0.6239], ["Te", "4d", 0, 0.247, 0.8752]], "relaxed_in": "r²SCAN+rVV10", "starting_structure": "a calculated one, made by putting other elements into a structure from the Materials Project or the Crystallography Open Database and relaxing it with the learned potential PET-OMat"}, "values": {"host_band_gap_eV": 1.92, "stable_charges": [1, -1], "transition_levels": [{"charges": "+1/-1", "above_valence_band_eV": 1.3, "below_conduction_band_eV": 0.61}], "formation_energy_with_fermi_level_at_valence_band_top_eV": {"+1": 0.64, "-1": 3.23}, "formation_energy_with_fermi_level_in_mid_gap_eV": 1.59, "growth_for_these_energies": {"favours_the_defect": "most", "chemical_potentials_from_elements_at_0_K_eV": {"F": -5.3, "Te": -1.03}, "in_equilibrium_with": ["elemental Cd", "solid CdTe from the Materials Project", "solid MgF₂ from the Materials Project"]}}, "ground_state": {"method": "r²SCAN+rVV10", "program": "our DFT code", "energy_above_hull_meV_per_atom": 2, "magnetic_order": "none"}, "notes_on_the_results": {"notes": ["Charges from +1 to −1 were calculated, in a supercell of 48 atoms whose images lie 12.2 Å apart. There, at one mean-value k-point, away from Γ, VASP relaxed eleven defect structures with PBEsol, and then, with r²SCAN+rVV10, the best at each charge that the defect held. A relaxation stops, often at its first step in the second functional, once it is predicted to gain under 4 meV more in the first or 8 meV in the second, and that gain is counted. One that runs out of steps may have up to 50 meV left. The size correction (after Kumagai and Oba) uses a static permittivity of 9.5. Of three sites it is on the one that is lowest at a charge of +1, by 0.68 and 1.79 eV in PBEsol. Its other charges were started only there, and on another site its levels may differ.", "Aligned by the mean electrostatic potential, HSE06's valence-band top lies 0.23 eV below r²SCAN+rVV10's, and its conduction-band bottom 0.15 eV above r²SCAN+rVV10's, whose gap is 1.53 eV with the supercell's settings. These values leave out spin–orbit coupling, which narrows the ground state's gap by 0.25 eV. Unless it is said below, a deep level stays put while those edges move, so its depth changes by that edge's shift.", "The level (+1/−1) takes more than one electron at once (negative U), and there the charge 0 lies 0.36 eV higher with its electron self-trapped (and its self-interaction taken out).", "At a charge of +1, it has 2 Mg at 1.92 Å, where Te had 2 Mg at 2.79 Å and 2 Cd at 2.82 Å (of which 2 Cd are now 4.32 to 4.50 Å away), and lies 1.1 Å off the site, and 2 Cd atoms have moved 0.8 to 0.9 Å away from the defect's site. At a charge of −1, it has 2 Mg at 1.91 Å, where Te had 2 Mg at 2.79 Å and 2 Cd at 2.82 Å (of which 2 Cd are now 3.49 Å away), and lies 1.5 Å off the site, and 2 Cd atoms have moved 0.9 Å towards the defect's site.", "These energies put the crystal 2 meV per atom above its competing phases of other formulas, which is within the functional's error, so it is taken as level with them, which narrows the chemical potentials' range or fixes them.", "The following capture's numbers are only for information, and aren't settled, since one of its two states is never stable. At a charge of 0 the defect can capture a hole from the valence-band top, which frees 1.66 eV. The atoms then move, by 14.5 amu^½ Å in mass-weighted distance, and give 0.94 eV to phonons, so the emission peaks at 0.72 eV. Of that relaxation, 0.07 eV is the correction for the cell's size, mostly for the ions' polarisation beyond it. The motion and its forces are only those within the cell. By the forces that set off that motion, the phonons' mean energy is 13 meV, and so the Huang–Rhys factor is 71. That makes the band 0.26 eV wide at half its height in the cold, and 0.52 eV at 300 K. The two states' parabolas cross 0.14 eV up, which is the classical barrier to capture without light. Any error in HSE06's gap passes into these energies. This capture is at the level (+1/0), 1.66 eV above the valence-band top and 0.26 eV below the conduction-band bottom. That isn't among the levels above, since the state at a charge of 0 misses being stable by 0.36 eV where it comes nearest. In that state the electron traps itself. 42% of its orbital is on one Cd, with 32% in all on three Te nearby. The Cd's 3 bonds to Te, of 2.75 Å, lengthen by 0.18 Å. The Cd moves 1.23 Å relative to those neighbours.", "With the Fermi level at the valence-band top, the formation energy is 2.29 eV at a charge of 0. By these runs that charge is never stable."]}, "run_times": {"this_property": ["Our DFT code, r²SCAN single point, 2 runs (8 atoms): 6 s (32 k-points) and 13 s (128 k-points) on 4 vCPUs (AMD EPYC).", "Our DFT code, r²SCAN single point with band energies, 3 runs (8 atoms): from 6 s (32 k-points, bands at 10 k-points) to 23 s (32 k-points, bands at 63 k-points) on 4 vCPUs, summing to 42 s.", "Our DFT code, HSE06 single point with band energies (8 atoms, 45 k-points, bands at 1 k-point): 48 s on 16 vCPUs (AMD EPYC).", "Our DFT code, r²SCAN DFPT Γ-point phonons, permittivity and Born charges with their ground state (8 atoms, 54 k-points, 250-point k-mesh for the density and further k-points of its own for the field's response): 3.9 min on 4 vCPUs (AMD EPYC 9R45).", "pydefect, finite-size charge corrections, 13 runs: 2 to 3 s each on 4 vCPUs, summing to 30 s.", "Its runs, timed or not, include those on the perfect crystal, and any on an element, but not those behind its hull of competing phases."]}}